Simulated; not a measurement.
{"formula": "Na2TaVSe4", "space_group": "P-6m2", "property": "band gap", "method": {"name": "HSE06, without phonons or spin–orbit coupling", "program": "dft", "known_error": "In our tests on 44 magnetic insulators of 3d metals, HSE06 missed the measured gap, mostly an edge of absorption, by 0.7 eV on average, and was usually too wide."}, "notes": ["Whether the gap is direct is judged in the zone of the magnetic cell, which is 4 times as large as the crystal's primitive cell and folds its bands.", "HSE06 can open a false gap in a magnetic chalcogenide, pnictide or intermetallic compound of V, Cr, Fe, Co or Ni that is really a metal, or make a real gap far too wide: in one of our tests three times the measured one.", "HSE06 with spin–orbit coupling isn't set up here for magnets.", "Spin–orbit coupling, which is left out, may change this gap.", "The remaining notes are on the crystal's structure and ground state.", "r²SCAN can give a metal moments that are too large, or that the real one lacks, and can choose the wrong order."], "caution": "The crystal's structure or ground state is in some doubt; see the notes after the results.", "structure": {"cell": {"a": 3.563, "c": 14.701}, "sites": [["Na", "2g", 0, 0, 0.2537], ["Ta", "1a", 0, 0, 0], ["V", "1b", 0, 0, 0.5], ["Se", "2h", "1/3", "2/3", 0.111], ["Se", "2i", "2/3", "1/3", 0.3945]], "relaxed_in": "r²SCAN", "starting_structure": "a calculated one from the Open Quantum Materials Database"}, "values": {"band_gap_eV": 0.09, "gap_type": "indirect", "least_direct_gap_eV": 0.13, "band_gap_with_spin_orbit_eV": null}, "ground_state": {"method": "r²SCAN", "program": "dft", "energy_above_hull_meV_per_atom": 49, "band_gap_eV": 0.0, "band_gap_with_spin_orbit_eV": 0.0, "magnetic_order": "antiferromagnetic"}, "notes_on_the_results": {"notes": ["The remaining notes are on the crystal's structure and ground state.", "In its magnetic order, a distortion shifts atoms by up to 0.02 Å, which is averaged out in the structure that is given.", "The ground state's bands, in r²SCAN, touch or overlap only slightly, and that functional can close a real gap.", "Spin–orbit coupling takes the ground state's density of states at the Fermi level from 0.17 to 0.12 per eV per atom."]}, "run_times": {"this_property": ["HSE06 single point with band energies, 7 runs (32 atoms, 18 k-points, spin-polarised): from 7.3 min (bands at 6 k-points) to 14 min (bands at 10 k-points) on 32 vCPUs (Intel Xeon), summing to 77 min.", "PBEsol+U single point, 4 runs (32 atoms, 4 k-points, spin-polarised): 19 to 44 s each on 4 vCPUs (Intel Xeon), summing to 2.2 min.", "PBEsol+U search for the lowest filling of the orbitals (32 atoms, 4 k-points, spin-polarised, light settings): 5.8 min on 4 vCPUs (Intel Xeon).", "Together these used 41 vCPU-hours."]}}